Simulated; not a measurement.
{"formula": "Ag2AuSn4", "space_group": "C2/m", "property": "relaxed structure and formation energy", "method": {"name": "r²SCAN", "program": "dft", "known_error": "On alloys and other crystals with few anions or none in our tests, it missed measured formation enthalpies by 0.05 eV per atom and volumes by 1.5% on average. Its competing phases and elements may have used any of our builds. Put on one zero, their energies agreed within 0.13 meV per atom in nine of ten, but about one magnetic run in fifty ended in another state."}, "notes": ["A learned potential took the relaxation's first steps, and DFT finished it. No distortion of lower symmetry was looked for, except any that an order of spins or orbitals brings, so the crystal may be unstable against one.", "The values with spin–orbit coupling rest on a further run, with no atom moved. All the others leave it out.", "The hull is built from a list of measured and predicted phases of these elements, in the same method. Most of those were relaxed by a learned potential and then loosely by DFT, which in a few left the potential's cell as it was.", "In our tests the cohesive energies of 22 transition metals missed by 0.4 eV per atom on average, and a compound carries its elements' errors in proportion.", "The states at the Fermi level are averaged over about 0.1 eV.", "A label such as Sn1 counts that element's sites, in the structure's order.", "The formation energy is relative to fcc Ag, fcc Au and grey Sn.", "Our list of phases has no other structure of this formula, so none was compared.", "r²SCAN puts grey tin, the reference for Sn, about 0.1 eV per atom too far below white tin, the metal (against the real difference in Mehl et al., arXiv:2010.07168). So a metal's formation energy can be about 0.1 eV too high for each Sn atom, as our fit to measured intermetallics also finds, with a wide scatter. That changes its energy above the hull only where elemental Sn is a competing phase."], "values": {"formation_energy_eV_per_atom": 0.03, "energy_above_hull_meV_per_atom": 71, "cohesive_energy_eV_per_atom": 3.14, "band_gap_eV": 0.0, "states_at_fermi_level_per_eV_per_atom": 0.36, "unenhanced_sommerfeld_coefficient_mJ_per_K2_per_mol_of_atoms": 0.84, "density_g_per_cm3": 8.98, "volume_Å3_per_atom": 23.44, "magnetic_order": "none", "formation_energy_with_spin_orbit_eV_per_atom": 0.028, "band_gap_with_spin_orbit_eV": 0.0, "states_at_fermi_level_with_spin_orbit_per_eV_per_atom": 0.36, "dimensions_of_bonding": 3, "is_polar": false, "nearest_neighbours_Å": {"Au–Sn": 2.8, "Ag–Ag": 2.85}, "neighbours": {"Ag": "2 Ag at 2.85 Å, 7 Sn at 2.90 to 3.06 Å and 1 Au at 3.00 Å", "Au": "6 Sn (2 at 2.80 and 4 at 2.84 Å) and 2 Ag at 3.00 Å", "Sn1": "1 Au at 2.80 Å, 4 Ag (1 at 2.90, 2 at 2.94 and 1 at 3.03 Å) and 2 Sn at 3.24 Å", "Sn2": "2 Au at 2.84 Å, 2 Sn at 2.99 and 3.55 Å and 3 Ag (2 at 3.04 and 1 at 3.06 Å)"}, "lowest_mixture_of_other_formulas": [{"formula": "Au2Sn3", "space_group": "Pnma", "share_of_atoms": 0.357, "formation_energy_eV_per_atom": -0.115, "structure_is_from": "our own calculations"}, {"formula": "Sn", "share_of_atoms": 0.357}, {"formula": "Ag", "share_of_atoms": 0.286}], "energy_above_that_mixture_meV_per_atom": 71}, "structure": {"cell": {"a": 13.224, "b": 4.442, "c": 5.832, "beta": 106.69}, "sites": [["Ag", "4i", 0.2178, 0, 0.343], ["Au", "2a", 0, 0, 0], ["Sn", "4i", 0.1769, 0, 0.8273], ["Sn", "4i", 0.4422, 0, 0.6854]], "relaxed_in": "r²SCAN", "before_relaxation": {"source": "a calculated one from the Alexandria database", "space_group": "C2/m", "cell": {"a": 13.314, "b": 4.529, "c": 5.867, "beta": 107.65}, "sites": [["Ag", "4i", 0.2189, 0, 0.3365], ["Au", "2a", 0, 0, 0], ["Sn", "4i", 0.1737, 0, 0.8163], ["Sn", "4i", 0.4407, 0, 0.6843]]}}, "notes_on_the_results": {"notes": ["The relaxed crystal is itself among the listed phases, one from Alexandria.", "No lower state came from starting with parallel spins."]}, "run_times": {"relaxation_and_ground_state": ["The learned potential PET-MAD, first guess at the structure, which DFT may not use (7 atoms): 16 s on 4 vCPUs (AMD EPYC).", "r²SCAN single point, 4 runs (7 atoms): from 11 s (60 k-points, spin-polarised) to 22 s (243 k-points, spin-polarised, light settings) on 4 vCPUs (AMD EPYC), summing to 65 s.", "r²SCAN single point (7 atoms, 576 k-points): 10 s on 16 vCPUs (AMD EPYC).", "r²SCAN relaxation, 2 runs (7 atoms, 6 steps): 16 s (240 k-points) and 20 s (576 k-points) on 16 vCPUs (AMD EPYC).", "r²SCAN single point with band energies (7 atoms, 315 k-points, bands at 400 k-points): 13 s on 16 vCPUs (AMD EPYC).", "r²SCAN single point with density of states (7 atoms, 135 k-points, 1,080-point k-mesh for the density of states): 7 s on 16 vCPUs (AMD EPYC).", "r²SCAN+SOC single point with density of states (7 atoms, 135 k-points, 1,080-point k-mesh for the density of states): 37 s on 16 vCPUs (AMD EPYC).", "Together these used 33 vCPU-minutes."]}}